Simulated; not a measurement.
{"formula": "InP", "space_group": "P6_3mc", "property": "a calculation that gave no result", "of": {"calculation": "a search for hops corrected by DFT", "settings": {"ion": "P", "by": "vacancy", "directions": 1}}, "method": {"name": "a search for hops corrected by DFT, for the crystal as relaxed in r²SCAN+rVV10", "program": "UPET 0.3.1, and the DFT code"}, "notes": ["The remaining notes are on the crystal's structure and ground state.", "The gap in r²SCAN+rVV10 is typically 20 to 30% too narrow, by our tests."], "structure": {"cell": {"a": 4.155, "c": 6.82}, "sites": [["In", "2b", "1/3", "2/3", 0], ["P", "2b", "1/3", "2/3", 0.3745]], "relaxed_in": "r²SCAN+rVV10", "starting_structure": "a calculated one from the Open Quantum Materials Database"}, "ground_state": {"method": "r²SCAN+rVV10", "program": "dft", "energy_above_hull_meV_per_atom": 0, "magnetic_order": "none"}, "notes_on_the_results": {"notes": ["No barrier is given for P by vacancies, since DFT didn't settle the saddle in 10 steps from the learned potential's structure. The search ran in the learned potential PET-MAD, in a supercell of 48 atoms that repeats every 10.8 Å, with the crystal's lattice held. The vacancy is made by removing P³⁻, against a uniform background charge. A real vacancy may take a lower charge than that. Energies are counted from the vacancy's lowest form, and the potential's values, with the same correction for the cell's size, are in brackets. Those values and all of the potential's other figures below come from structures that the potential relaxed and DFT didn't. The hop calculated in r²SCAN+rVV10 is one of 4.16 Å along a, with its saddle at 1.78 eV (2.07). DFT's steps broke off before they had settled the saddle at 1.78 eV, so that energy is only the last step's, and is no result. The potential's own energies, on structures that it relaxed and DFT didn't, give 2.07 eV. Taken as they stand, DFT's give a path in the ab plane at 1.78 eV, which includes +0.04 eV for the cell's size, from structures that the potential relaxed and DFT didn't. That figure comes from a run that broke down, so it is no result. In the supercell the potential has 2.03 eV for the saddle that limits its own easiest path, and on the same structures, with no atom moved, a second potential, PET-OMat, has 1.82 eV."]}, "run_times": {"this_calculation": ["The learned potential PET-MAD, relaxations and nudged elastic bands for a vacancy's hops, then single points of the smaller cell in PET-OMat (47 atoms, at least 3 paths, minima and saddles relaxed again with 191 atoms): 5.2 min on 16 vCPUs (AMD EPYC).", "The learned potential PET-MAD, finite-difference Hessian to precondition DFT's steps, 2 runs (47 atoms): 25 to 28 s each on 4 vCPUs (Intel Xeon).", "r²SCAN+rVV10 single point, 20 runs (47 atoms, 1 k-point, charged cell): 12 to 20 s each on 4 vCPUs (AMD EPYC), summing to 5.3 min.", "Together these used 1.8 vCPU-hours."]}}